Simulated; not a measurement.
{"material": "amorphous Nb₀.₉Hf₀.₁O₂.₄₅ on monolayer MoS₂", "family": "amorphous insulators on monolayer channels", "design": {"channel": "MoS2", "host": "Nb", "guest": "Hf", "share": 0.1, "nitrogen": 0}, "what": "one cell of amorphous Nb₀.₉Hf₀.₁O₂.₄₅", "formula": "Hf3Nb26O71", "method": "Quenched from the melt with the learned potential PET-MAD, which also gave the vibrations, and relaxed with its cell in r²SCAN (our DFT code). The gap with vibrations is from one snapshot, so its difference from the gap at rest is noisy. A gap is at Γ. It passes over one filled level for every 20 anions, and up to as many empty ones that are spread over fewer than ten atoms. Our DFT code is version 0.2.0, and VASP is version 6.6.1, in our patched build r10. PET-MAD gives forces in two ways, as the gradient of its energy and by a quicker direct prediction, which needn't agree with it. This cell was quenched with the gradient, and the glasses in the method's own check against measurements with the direct forces. The optical permittivity is from r²SCAN in VASP.", "check_against_measurements": {"summary": "This method failed its check, against 20 barriers for holes by photoemission on MoS₂ and WS₂ of one or more layers. A change of insulator was 1.31 eV off (root mean square), where 0.5 was allowed and predicting no change gives 1.28. The values were 1.0 eV off, and the worst, one each of TiO₂ and ZnO, 2.5 eV. Three changes of channel on silica were 0.95 eV off, against 0.57. Six conduction edges by internal photoemission were from 0.4 eV too low to 1.4 eV too high. These figures are from before hydrogen was tethered to the anions in the melt. The channel's gap, which the barrier for electrons subtracts, is unchecked, as are the density, the permittivity and the bonds.", "properties": {}}, "caveats": ["By our own rule, a cell is partly crystallised if its cations' strongest Bragg peak is over half a perfect crystal's. Glassy ones have 0.15 to 0.4 of it, and some lie between.", "The hybrid's gaps of these glasses can miss those of real films by about 2 eV either way. Silica's is 9.9 eV against a measured 8.9 (Afanas'ev and Stesmans, 2000)."], "quench_ps": 13.8, "partly_crystallised": false, "density_g_cm3": 4.042, "optical_permittivity_zz": 4.066, "gap_ev": {"r2scan": 3.405, "hse06": 4.423, "dielectric_dependent_pbe0": 5.148, "dielectric_dependent_pbe0_with_vibrations": 4.943}, "cations": {"Hf": {"anions_around": 6.333, "median_bond_angstrom": 2.093}, "Nb": {"anions_around": 5.269, "median_bond_angstrom": 1.939}}, "largest_force_left_ev_angstrom": 0.033, "structure_from_learned_potential": {"lattice_angstrom": [[12.009, 0.0, 0.0], [0.0, 12.009, 0.0], [0.0, 0.0, 12.009]], "sites_fractional": [["O", 0.852, 0.34, 0.7487], ["O", 0.5452, 0.7232, 0.9773], ["O", 0.7103, 0.9276, 0.9246], ["Hf", 0.7832, 0.9725, 0.0752], ["Nb", 0.742, 0.4579, 0.3665], ["O", 0.7654, 0.6158, 0.413], ["O", 0.0662, 0.0404, 0.6187], ["Nb", 0.5883, 0.1957, 0.0004], ["O", 0.7389, 0.5774, 0.007], ["O", 0.3747, 0.9403, 0.6503], ["Nb", 0.1136, 0.495, 0.3997], ["O", 0.4033, 0.1317, 0.2397], ["O", 0.2576, 0.1322, 0.499], ["Nb", 0.129, 0.6436, 0.7869], ["O", 0.9731, 0.811, 0.3045], ["O", 0.4928, 0.8053, 0.544], ["O", 0.0797, 0.2914, 0.7181], ["O", 0.0937, 0.3901, 0.2965], ["O", 0.4183, 0.9049, 0.1051], ["O", 0.1768, 0.7525, 0.2094], ["Nb", 0.3324, 0.7939, 0.1853], ["Nb", 0.169, 0.4079, 0.6685], ["O", 0.101, 0.9826, 0.373], ["O", 0.8736, 0.9061, 0.7426], ["O", 0.0382, 0.1752, 0.1686], ["O", 0.4819, 0.2971, 0.8969], ["O", 0.7743, 0.8018, 0.0837], ["O", 0.6295, 0.1163, 0.3323], ["Nb", 0.4016, 0.6671, 0.9233], ["O", 0.4029, 0.7497, 0.311], ["Nb", 0.458, 0.39, 0.7859], ["O", 0.281, 0.7756, 0.4981], ["Nb", 0.7496, 0.4405, 0.681], ["O", 0.0752, 0.0179, 0.8725], ["Hf", 0.8515, 0.7349, 0.7034], ["Nb", 0.5151, 0.9684, 0.5752], ["Nb", 0.0533, 0.1057, 0.0309], ["O", 0.9881, 0.7038, 0.7992], ["O", 0.216, 0.0903, 0.0511], ["Nb", 0.6366, 0.7543, 0.4701], ["O", 0.9035, 0.4367, 0.9501], ["O", 0.4597, 0.2985, 0.6493], ["Nb", 0.5373, 0.231, 0.2895], ["Nb", 0.3781, 0.242, 0.526], ["Nb", 0.3314, 0.7877, 0.6541], ["Nb", 0.9516, 0.2657, 0.2761], ["O", 0.7623, 0.8192, 0.3818], ["O", 0.8757, 0.3915, 0.3672], ["O", 0.0371, 0.2111, 0.4182], ["O", 0.8165, 0.9706, 0.2366], ["O", 0.2345, 0.6482, 0.8993], ["O", 0.6519, 0.1507, 0.8637], ["O", 0.0703, 0.4343, 0.5321], ["O", 0.6678, 0.0934, 0.0836], ["O", 0.6937, 0.3313, 0.0071], ["O", 0.0337, 0.2401, 0.9402], ["O", 0.9326, 0.7544, 0.5481], ["Nb", 0.3768, 0.6572, 0.4539], ["Nb", 0.7004, 0.7235, 0.9733], ["O", 0.6211, 0.9862, 0.683], ["O", 0.077, 0.4771, 0.8133], ["Nb", 0.7507, 0.0077, 0.3708], ["O", 0.4753, 0.107, 0.5222], ["O", 0.7074, 0.7444, 0.6004], ["O", 0.256, 0.9428, 0.2223], ["O", 0.8435, 0.172, 0.3054], ["O", 0.7225, 0.4176, 0.5352], ["O", 0.0029, 0.6029, 0.3731], ["O", 0.4437, 0.5297, 0.8774], ["O", 0.6094, 0.446, 0.7492], ["O", 0.8407, 0.0286, 0.4822], ["O", 0.9022, 0.0598, 0.0074], ["O", 0.7435, 0.7288, 0.8269], ["O", 0.7382, 0.49, 0.211], ["O", 0.8929, 0.3477, 0.1505], ["O", 0.2681, 0.5542, 0.4016], ["O", 0.2993, 0.4021, 0.7623], ["O", 0.8307, 0.5677, 0.6849], ["Nb", 0.7884, 0.432, 0.0669], ["Nb", 0.9863, 0.0178, 0.7518], ["O", 0.6133, 0.9289, 0.448], ["O", 0.1726, 0.5727, 0.6557], ["O", 0.4508, 0.114, 0.014], ["O", 0.5431, 0.2761, 0.1457], ["Nb", 0.0987, 0.8866, 0.2399], ["O", 0.0504, 0.9473, 0.1124], ["Nb", 0.9805, 0.3523, 0.844], ["Nb", 0.8964, 0.7204, 0.4062], ["O", 0.5401, 0.631, 0.4309], ["Hf", 0.7323, 0.0237, 0.799], ["O", 0.4246, 0.2963, 0.393], ["O", 0.3556, 0.6832, 0.0775], ["O", 0.3861, 0.6337, 0.6078], ["O", 0.4046, 0.7604, 0.7989], ["Nb", 0.3525, 0.0508, 0.1202], ["O", 0.6285, 0.3504, 0.3465], ["O", 0.2627, 0.3448, 0.5551], ["O", 0.1915, 0.7816, 0.7195], ["Nb", 0.1102, 0.094, 0.4765], ["O", 0.8759, 0.1188, 0.7744]]}, "structure_after_r2scan": {"lattice_angstrom": [[11.636, -0.373, -0.512], [-0.373, 11.812, -0.104], [-0.512, -0.104, 12.251]], "sites_fractional": [["O", 0.8309, 0.351, 0.7192], ["O", 0.565, 0.7214, 0.9823], ["O", 0.7173, 0.93, 0.9577], ["Hf", 0.8044, 0.9858, 0.1073], ["Nb", 0.7389, 0.4347, 0.3659], ["O", 0.8229, 0.5717, 0.4228], ["O", 0.063, 0.018, 0.6188], ["Nb", 0.5822, 0.1935, 0.0135], ["O", 0.7687, 0.5923, 0.0156], ["O", 0.4185, 0.9685, 0.6688], ["Nb", 0.1293, 0.4731, 0.4514], ["O", 0.4196, 0.0847, 0.2478], ["O", 0.2325, 0.1164, 0.5137], ["Nb", 0.1467, 0.662, 0.7417], ["O", 0.9801, 0.7735, 0.3003], ["O", 0.4991, 0.8562, 0.5328], ["O", 0.0675, 0.2314, 0.7151], ["O", 0.0818, 0.3962, 0.3218], ["O", 0.387, 0.8714, 0.0831], ["O", 0.1334, 0.7351, 0.1479], ["Nb", 0.2974, 0.7552, 0.1578], ["Nb", 0.1371, 0.3734, 0.6782], ["O", 0.0997, 0.9573, 0.3647], ["O", 0.8818, 0.9447, 0.7538], ["O", 0.0577, 0.1987, 0.1617], ["O", 0.4702, 0.2825, 0.8958], ["O", 0.8099, 0.8127, 0.1051], ["O", 0.6471, 0.1657, 0.3453], ["Nb", 0.4151, 0.6642, 0.9158], ["O", 0.3593, 0.7135, 0.2905], ["Nb", 0.4463, 0.374, 0.785], ["O", 0.2905, 0.778, 0.4949], ["Nb", 0.7289, 0.4548, 0.6673], ["O", 0.0863, 0.0374, 0.8738], ["Hf", 0.8613, 0.7626, 0.7111], ["Nb", 0.5435, 0.0132, 0.5821], ["Nb", 0.0549, 0.1205, 0.0251], ["O", 0.0079, 0.7071, 0.7828], ["O", 0.209, 0.0748, 0.0647], ["Nb", 0.6515, 0.8014, 0.4733], ["O", 0.8732, 0.401, 0.9413], ["O", 0.4273, 0.2793, 0.6547], ["Nb", 0.5085, 0.2351, 0.2951], ["Nb", 0.3427, 0.2349, 0.5174], ["Nb", 0.3752, 0.8085, 0.6484], ["Nb", 0.9693, 0.2702, 0.2628], ["O", 0.7799, 0.7856, 0.397], ["O", 0.843, 0.3274, 0.355], ["O", 0.0453, 0.196, 0.3953], ["O", 0.7263, 0.9479, 0.2513], ["O", 0.2443, 0.6444, 0.8628], ["O", 0.6567, 0.1594, 0.8883], ["O", 0.0322, 0.3952, 0.5464], ["O", 0.6777, 0.1066, 0.0961], ["O", 0.6655, 0.349, 0.0319], ["O", 0.0544, 0.2521, 0.9461], ["O", 0.9492, 0.7637, 0.565], ["Nb", 0.3823, 0.6672, 0.451], ["Nb", 0.7267, 0.7454, 0.984], ["O", 0.6574, 0.0335, 0.6964], ["O", 0.0501, 0.4415, 0.7914], ["Nb", 0.7614, 0.0568, 0.3547], ["O", 0.4826, 0.1337, 0.5091], ["O", 0.7127, 0.7849, 0.6111], ["O", 0.2437, 0.9106, 0.2167], ["O", 0.8621, 0.1282, 0.2475], ["O", 0.6984, 0.4174, 0.5228], ["O", 0.0561, 0.6066, 0.431], ["O", 0.4467, 0.5262, 0.8668], ["O", 0.5946, 0.4382, 0.741], ["O", 0.8946, 0.0397, 0.4529], ["O", 0.8913, 0.0804, 0.9932], ["O", 0.7805, 0.7511, 0.848], ["O", 0.7463, 0.489, 0.2181], ["O", 0.9066, 0.3648, 0.1524], ["O", 0.2887, 0.5345, 0.4314], ["O", 0.2796, 0.3839, 0.7635], ["O", 0.8036, 0.5944, 0.6817], ["Nb", 0.7858, 0.4469, 0.0766], ["Nb", 0.0042, 0.0655, 0.7476], ["O", 0.6561, 0.9733, 0.4643], ["O", 0.1666, 0.5479, 0.6379], ["O", 0.4455, 0.0895, 0.0183], ["O", 0.5084, 0.2642, 0.1523], ["Nb", 0.0809, 0.8683, 0.2243], ["O", 0.9976, 0.9625, 0.1337], ["Nb", 0.9458, 0.3282, 0.8407], ["Nb", 0.9225, 0.7025, 0.4269], ["O", 0.5499, 0.6759, 0.4246], ["Hf", 0.7565, 0.0425, 0.8411], ["O", 0.378, 0.2769, 0.3765], ["O", 0.3493, 0.6522, 0.0565], ["O", 0.4299, 0.6635, 0.6066], ["O", 0.422, 0.7698, 0.7987], ["Nb", 0.3518, 0.0218, 0.1184], ["O", 0.5835, 0.3829, 0.3348], ["O", 0.2368, 0.3502, 0.5447], ["O", 0.2174, 0.7926, 0.6884], ["Nb", 0.0663, 0.0626, 0.4653], ["O", 0.8829, 0.161, 0.7958]]}, "run_times": ["r²SCAN and HSE06 on the channel in our DFT code, 2 runs (3 to 12 atoms): 8 to 30 s each on 16 vCPUs (AMD EPYC, Intel Xeon).", "melt and quench of the film with PET-MAD, 16 runs (119 atoms): 1,902 to 2,332 s each on 4 vCPUs (AMD EPYC).", "relaxation of the sheet on the film with PET-MAD and D3, 16 runs (155 atoms): 272 to 881 s each on 4 vCPUs (AMD EPYC, Intel Xeon).", "r²SCAN+rVV10 relaxation of the stack in our DFT code, 16 runs (155 atoms): 71 to 237 s each on 16 vCPUs (AMD EPYC, Intel Xeon).", "melt, quench and vibrations of the glass with PET-MAD, on its energy's gradient, 6 runs (100 atoms): 2,597 to 3,628 s each on 4 vCPUs (AMD EPYC, Intel Xeon).", "r²SCAN relaxation of the glass in our DFT code, 6 runs (100 atoms): 145 to 1,783 s each on 16 vCPUs (AMD EPYC, Intel Xeon).", "levels of the glass in our DFT code, once with HSE06 and twice with dielectric-dependent PBE0, 6 runs (100 atoms): 257 to 800 s each on 16 vCPUs (AMD EPYC, Intel Xeon)."]}